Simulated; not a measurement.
{"formula": "Ti2PtSi2", "space_group": "C2/m", "property": "band gap", "method": {"name": "HSE06, without phonons or spin–orbit coupling", "program": "dft", "known_error": "In our tests HSE06 closed several narrow gaps, of up to 0.3 eV, and an optical one of 0.75 eV. A zero can also be false where the real crystal has a lower symmetry."}, "values": {"band_gap_eV": 0.0, "band_gap_with_spin_orbit_eV": null}, "structure": {"cell": {"a": 9.886, "b": 3.81, "c": 9.062, "beta": 117.8}, "sites": [["Ti", "4i", 0.0176, 0, 0.1865], ["Ti", "4i", 0.1878, 0, 0.5989], ["Pt", "4i", 0.2887, 0, 0.1474], ["Si", "4i", 0.3697, 0, 0.9293], ["Si", "4i", 0.4641, 0, 0.6103]], "relaxed_in": "r²SCAN", "starting_structure": "a guess, made by putting other elements into a known structure and scaling its cell"}, "ground_state": {"method": "r²SCAN", "program": "dft", "energy_above_hull_meV_per_atom": 86, "band_gap_eV": 0.0, "band_gap_with_spin_orbit_eV": 0.0, "magnetic_order": "none"}, "notes_on_the_results": {"notes": ["HSE06 with spin–orbit coupling wasn't run, since so plain a metal would have no gap with it either.", "The remaining notes are on the crystal's structure and ground state.", "Another structure of this formula, one from Alexandria in space group P4/mbm, lies 65 meV per atom below the crystal."]}, "run_times": {"this_property": ["HSE06 single point with band energies (10 atoms, 108 k-points, bands at 14 k-points): 19 s on 16 vCPUs (AMD EPYC)."]}}